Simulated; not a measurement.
{"formula": "FeGeSbO6", "space_group": "P4_2nm", "property": "magnetic ordering temperature, exchange couplings and magnons", "method": {"name": "r²SCAN+U (U = 2.5 eV on Fe) fit to collinear orders' energies, with a classical Monte Carlo", "program": "The DFT code and UppASD 6.0.2", "known_error": "On oxides and fluorides with a U it was mostly too low, and came within a quarter of the measured ordering temperature for 7 of 9 in our first test but only 1 of 11 in a second, where it gave 0.1 to 2 times the measured one, and it was far too high for a ferromagnetic iodide."}, "notes": ["These values belong to the calculated collinear order, which may well not be the real one, and another order would have others.", "The couplings are from the energies of collinear orders, with the relaxed crystal held. 14 runs were made, in cells of up to 36 atoms. The k-meshes have 24 to 75 points.", "The model leaves out anisotropy, which can hold a collinear order against a small gain.", "The Curie–Weiss temperature is much rougher than an ordering temperature, and can have the wrong sign where couplings compete.", "A coupling's neighbours are the number of such pairs that an atom of its first site has, on average.", "With the same couplings, quantum spins S would have mean-field and Curie–Weiss temperatures (S + 1)/S times as large as these classical ones.", "With a U the couplings and magnons may still be too strong. Classical spins order too low, which can hide that in the temperature.", "The values leave out spin–orbit coupling.", "The remaining notes are on the crystal's structure and ground state.", "In our tests on oxides, the gap in r²SCAN with a U missed measured ones by 0.5 eV on average, and was about as often too wide as too narrow.", "r²SCAN+U can choose the wrong magnetic order, or give one to a crystal that really has none."], "caution": "Some of these results are doubtful; see the notes after them.", "values": {"neel_temperature_K": null, "mean_field_temperature_K": null, "curie_weiss_temperature_K": -76, "model_keeps_the_order": false, "magnon_bandwidth_meV": null, "mean_spins_with_what_they_induce_μB": {"Fe": 5.0}, "chief_couplings": [{"pair": "Fe–Fe", "distance_Å": 4.57, "neighbours": 4, "spins": "half opposed", "J_meV": -0.17}, {"pair": "Fe–Fe", "distance_Å": 5.55, "neighbours": 8, "spins": "half opposed", "J_meV": -0.77}, {"pair": "Fe–Fe", "distance_Å": 6.46, "neighbours": 2, "spins": "opposed", "J_meV": -6.3}, {"pair": "Fe–Fe", "distance_Å": 9.02, "neighbours": 2, "spins": "parallel", "J_meV": -0.07}]}, "structure": {"cell": {"a": 4.569, "c": 9.025}, "sites": [["Fe", "2a", 0, 0, 0], ["Ge", "2a", 0, 0, 0.3323], ["Sb", "2a", 0, 0, 0.6668], ["O", "4c", 0.1918, 0.1918, 0.1741], ["O", "4c", 0.1893, 0.1893, 0.4936], ["O", "4c", 0.2037, 0.2037, 0.8306]], "relaxed_in": "r²SCAN+U (U = 2.5 eV on Fe)", "starting_structure": "a guess, made by putting other elements into another crystal's structure, and relaxing or resizing it with learned potentials"}, "ground_state": {"method": "r²SCAN+U", "program": "dft", "energy_above_hull_meV_per_atom": 8, "magnetic_order": "antiferromagnetic"}, "notes_on_the_results": {"notes": ["They are fitted to E = −Σ J e·e over pairs of unit vectors, so a positive J favours parallel spins. There are 5 couplings, out to 9.0 Å, which take in those of longer bonds. The fit has no separate term for 3 bonds within that reach. The fit misses the energies by 0.01 meV per spin, where those energies span 16 meV per spin.", "All of one atom's couplings add up to: Fe +12.5 meV. In such a sum each counts as positive where it favours this order. In the model, parallel spins lie 16 meV per spin above this order, with the structure held.", "Cooled in UppASD, the model ends in a spiral or canted state, 0.18 meV per spin below this order. That gain is 2.9% of the cooled state's energy. In that state the Fe–Fe pairs at 5.55 Å that are parallel in this order have a mean cosine of −0.12, and the Fe–Fe pairs at 5.55 Å that are opposed in this order have a mean cosine of −0.12.", "In a classical Monte Carlo (UppASD) the cooled state orders at 4.5 K, against 50 K in mean field. Since that state isn't the collinear order that was calculated, neither of its temperatures is given as a value. In one direction its order has next to no stiffness, since its layers or chains are hardly coupled or since couplings cancel, and a lone layer or chain of such spins never quite orders. So the Monte Carlo's figure is only an estimate: the temperature at which the order spreads across the finite sample that was simulated, or across one of its layers. Whether and where the real crystal orders would depend on its anisotropy and on quantum fluctuations, which are left out."]}, "run_times": {"this_property": ["r²SCAN+U single point, 5 runs (36 atoms, spin-polarised): from 14 s (24 k-points) to 23 s (32 k-points) on 16 vCPUs (AMD EPYC), summing to 92 s.", "r²SCAN+U single point, 9 runs (spin-polarised): from 21 s (18 atoms, 75 k-points) to 36 s (36 atoms, 24 k-points) on 4 vCPUs (AMD EPYC), summing to 4.6 min.", "UppASD, classical Heisenberg Monte Carlo temperature scan with the model's ground state (4 spins and 32 couplings per cell, supercells of some thousands of spins): 59 s on 16 vCPUs (AMD EPYC).", "Together these used 59 vCPU-minutes."]}}